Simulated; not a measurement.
{"formula": "SrLaAuSi3", "space_group": "Fmmm", "property": "Bader charges", "method": {"name": "r²SCAN, with Bader's analysis of the density", "program": "our DFT code", "known_error": "In our tests on over 100 crystals, our DFT code's and VASP's mean charges of an element differed by 0.01 e in the median, and by about 0.3 e at most, in perchlorates, where our DFT code's match a calculation with all the electrons."}, "notes": ["A Bader charge is not an oxidation state: in a salt it's usually smaller, and in an alloy it also counts how the atoms share the space.", "Our own script averages the atoms' charges, and gives any maximum of the density on a bond between two like atoms of a non-metal or metalloid to those atoms.", "Electrons between the atoms, as in an electride, count as an atom's unless the density has a maximum there.", "The values leave out spin–orbit coupling."], "values": {"mean_charges_e": {"Sr": 1.37, "La": 1.55, "Au": -1.47, "Si": -0.48}, "mean_basin_volumes_Å3": {"Sr": 18.7, "La": 23.2, "Au": 28.3, "Si": 22.6}}, "structure": {"cell": {"a": 8.369, "b": 9.162, "c": 14.414}, "sites": [["Sr", "8h", 0, 0.2484, 0], ["La", "8f", 0.25, 0.25, 0.25], ["Au", "8i", 0, 0, 0.3344], ["Si", "8i", 0, 0, 0.1651], ["Si", "16n", 0.2457, 0, 0.0831]], "relaxed_in": "r²SCAN", "starting_structure": "a calculated one from the Open Quantum Materials Database"}, "ground_state": {"method": "r²SCAN", "program": "our DFT code", "energy_above_hull_meV_per_atom": 36, "magnetic_order": "none"}, "notes_on_the_results": {"notes": ["The remaining notes are on the crystal's structure and ground state.", "Another structure of this formula, one from OQMD in space group Fmmm too but with its atoms arranged differently, lies 36 meV per atom below the crystal."]}, "run_times": {"this_property": ["Our DFT code, r²SCAN single point with Bader charges (12 atoms, 360 k-points): 10 s on 16 vCPUs (AMD EPYC)."]}}